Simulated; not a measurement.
{"formula": "EuSi2", "space_group": "P6/mmm", "property": "Bader charges", "method": {"name": "r²SCAN, with Bader's analysis of the density", "program": "our DFT code", "known_error": "In our tests on over 100 crystals, our DFT code's and VASP's mean charges of an element differed by 0.01 e in the median, and by about 0.3 e at most, in perchlorates, where our DFT code's match a calculation with all the electrons."}, "notes": ["A Bader charge is not an oxidation state: in a salt it's usually smaller, and in an alloy it also counts how the atoms share the space.", "Our own script averages the atoms' charges, and gives any maximum of the density on a bond between two like atoms of a non-metal or metalloid to those atoms.", "Electrons between the atoms, as in an electride, count as an atom's unless the density has a maximum there.", "The remaining notes are on the crystal's structure and ground state.", "A real form can lie above another if it is made at high pressure or temperature. DFT can also misrank two forms, as r²SCAN puts rutile above anatase, and hcp Co above bcc.", "r²SCAN puts Eu's filled 4f levels too high, which narrows the gap of a compound of divalent Eu or closes it, and its volume can be 5% too small. It also binds trivalent Eu too weakly, by about 0.6 eV for each Eu atom beyond its usual error, in our test against measurement.", "r²SCAN can choose the wrong magnetic order in a metal."], "caution": "The crystal's structure or ground state is in some doubt; see the notes after the results.", "values": {"mean_charges_e": {"Eu": 1.25, "Si": -0.62}, "mean_basin_volumes_Å3": {"Eu": 19.2, "Si": 20.9}}, "structure": {"cell": {"a": 4.057, "c": 4.286}, "sites": [["Eu", "1a", 0, 0, 0], ["Si", "2d", "1/3", "2/3", 0.5]], "relaxed_in": "r²SCAN", "starting_structure": "a calculated one from the Materials Project"}, "ground_state": {"method": "r²SCAN", "program": "our DFT code", "energy_above_hull_meV_per_atom": 40, "magnetic_order": "antiferromagnetic"}, "notes_on_the_results": {"notes": ["The remaining notes are on the crystal's structure and ground state.", "The crystal lies 40 meV per atom above another structure of this formula, a measured one (COD 1527357) in space group I4_1/amd.", "A non-collinear magnetic order, of which none was calculated, is likely to be lower."]}, "run_times": {"this_property": ["Our DFT code, r²SCAN single point with Bader charges (12 atoms, 1,024 k-points, spin-polarised): 79 s on 16 vCPUs (AMD EPYC)."]}}